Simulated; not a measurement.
{"formula": "BaBiO3", "space_group": "C2/m", "property": "doping limits", "method": {"name": "r²SCAN supercells of the charged native defects, at one k-point, corrected for their size, and set against HSE06's band edges", "program": "VASP 6.6.1, with our DFT code for the band edges and the permittivity, and pydefect 0.10.1 for the correction", "known_error": "Where two crystals' limits differed by 0.75 eV or more, the one with the lower value had reached the higher measured carrier density in 26 of 26 p-type pairs, mostly against three oxides, and 36 of 47 n-type ones, and in wide gaps the limits can be too hopeful by 0.7 eV or more."}, "notes": ["The limits are from vacancies of Ba, Bi and O; interstitial Ba, Bi and O; the antisites Ba on Bi, Ba on O, Bi on Ba, Bi on O, O on Ba and O on Bi. Net charges are in brackets, with any spin. The elements' usual charges are no guide here, so each is taken with its electrons paired at growing charges of both signs, up to one that is too great for it, and beyond 4 only as far as its ions' full charges lead. One that involves only Ba keeps its usual charge, though. Unpaired electrons are tried where one of those states has a level for them. A listed state needn't be the defect's stable one anywhere in the gap, and at a high charge may include carriers that the host traps beside it. A defect that rebuilds its bonds in a way that wasn't calculated may cost less, which would make a limit too hopeful. The supercell has 60 atoms, and its images lie 10.6 Å apart. There, at one mean-value k-point, away from Γ, VASP relaxed 159 defect structures with PBEsol, and then, with r²SCAN, each defect's best at each charge that it held. A relaxation stops, often at its first step in the second functional, once it is predicted to gain under 4 meV more in the first or 8 meV in the second, and that gain is counted. One that runs out of steps may have up to 50 meV left. The size correction (after Kumagai and Oba) uses a static permittivity of 30 to 40 by axis.", "A limit is the Fermi level at which the first of these native defects costs nothing, and says nothing of whether a dopant dissolves or is shallow."], "caution": "The crystal's structure or ground state is in some doubt; see the notes after the results.", "structure": {"cell": {"a": 10.641, "b": 6.15, "c": 6.207, "beta": 125.33}, "sites": [["Ba", "4i", 0.2489, 0, 0.7425], ["Bi", "2a", 0, 0, 0], ["Bi", "2d", 0, 0.5, 0.5], ["O", "4i", 0.2606, 0, 0.1886], ["O", "8j", 0.0396, 0.2577, 0.3011]], "relaxed_in": "r²SCAN", "starting_structure": "a measured one from the Crystallography Open Database"}, "values": {"host_band_gap_eV": 0.68, "p_type_limit_above_valence_band_eV": 0.45, "n_type_limit_below_conduction_band_eV": null, "growth_for_these_limits": "the best for each doping"}, "ground_state": {"method": "r²SCAN", "program": "our DFT code", "energy_above_hull_meV_per_atom": 0, "magnetic_order": "none"}, "notes_on_the_results": {"notes": ["Aligned by the mean electrostatic potential, HSE06's valence-band top lies 0.32 eV below r²SCAN's, and its conduction-band bottom 0.09 eV above r²SCAN's, whose gap is 0.28 eV with the supercell's settings. These values leave out spin–orbit coupling, which narrows the ground state's gap by 0.07 eV. The chemical potentials are bounded by the crystal's competing phases, calculated in our DFT code with r²SCAN at 0 K, and by O₂ at 1000 K and 1 bar, with free energies from CODATA and the NIST-JANAF tables. Any lower form of its own formula is ignored.", "p-type limit: 0.45 eV, counted from the valence-band top into the gap. With the Fermi level there, the O vacancy (4+) costs nothing. This is in the growth that favours p-type doping most, with chemical potentials, counted from the elements at 0 K, of −4.67 eV for Ba, −2.00 eV for Bi and −1.10 eV for O, in equilibrium with O₂ gas at 1000 K and 1 bar and solid Ba₄Bi₃O₁₀ (structure by analogy).", "In that growth, with the Fermi level at the valence-band top, the formation energies, in the order in which the donors would pin it, are −1.80 eV for the O vacancy (4+), −0.57 eV for the O vacancy (2+), 0.95 eV for interstitial O (2+), 3.39 eV for interstitial Bi (5+), 1.26 eV for Bi on Ba (+), 4.39 eV for interstitial Bi (3+), 6.46 eV for Bi on O (3+), 5.44 eV for interstitial Ba (2+), 6.09 eV for interstitial Bi (2+, spin 1/2), 6.35 eV for Bi on O (2+, spin 1/2), 6.37 eV for Ba on O (2+), 3.87 eV for O on Bi (+) and 7.15 eV for interstitial Bi (+, spin 1). Where a defect costs more at a greater charge, by these energies it never takes that charge with the Fermi level in the gap. For a lower form of interstitial Ba (2+), a lower form of interstitial Bi (+, spin 1), a lower form of Ba on O (2+), Ba on O (4+), Bi on O (+) and a lower form of Bi on O (3+) there is only a rough estimate from PBEsol, by which each would pin the Fermi level later. Around the O vacancy (4+), its 2 nearest Bi (at first 2.13 to 2.30 Å away) move by under 0.05 Å on average.", "n-type limit: not settled, since the whole cell rearranged around interstitial O (2−), one form of interstitial O (4−), one form of O on Bi (5−) and O on Bi (7−), which might pin first. The structures that did settle put it at −0.47 eV or more, counted from the conduction-band bottom into the gap. Only with the Fermi level at that value would the O vacancy (4−) cost nothing. This is with chemical potentials, counted from the elements at 0 K, of −4.93 eV for Ba, −1.75 eV for Bi and −1.10 eV for O, in equilibrium with O₂ gas at 1000 K and 1 bar and solid BaBi₂O₄ (structure by analogy).", "In that growth, with the Fermi level at the conduction-band bottom, the formation energies, in the order in which the acceptors would pin it, are 1.86 eV for the O vacancy (4−), 1.64 eV for the Bi vacancy (3−), 1.21 eV for the O vacancy (2−), 1.28 eV for the Ba vacancy (2−), 2.80 eV for interstitial O (4−), 3.74 eV for the Bi vacancy (5−), 2.38 eV for Bi on Ba (3−), 2.41 eV for interstitial O (3−, spin 1/2), 2.55 eV for Ba on Bi (3−), 3.45 eV for O on Ba (4−), 5.20 eV for O on Bi (5−), 4.69 eV for O on Bi (4−, spin 1/2), 3.85 eV for O on Bi (3−), 1.45 eV for Ba on Bi (−), 1.56 eV for the Bi vacancy (−), 3.18 eV for O on Ba (2−), 1.62 eV for Bi on Ba (−), 3.83 eV for O on Bi (−) and 7.96 eV for Bi on O (−). Where a defect costs more at a greater charge, by these energies it never takes that charge with the Fermi level in the gap. For interstitial Bi (−), interstitial Bi (3−), Ba on O (2−), Ba on O (4−), a lower form of Bi on O (−) and Bi on O (3−) there is only a rough estimate from PBEsol, by which each would pin the Fermi level later. Around the O vacancy (4−), its 2 nearest Bi (at first 2.13 to 2.30 Å away) move about 0.2 Å inwards.", "The Bi vacancy (+), interstitial Bi (4+), interstitial O (4+), interstitial O (3+), Ba on Bi (+), Bi on Ba (3+), Bi on Ba (2+), Bi on O (5+), O on Ba (2+), O on Ba (+), O on Bi (3+), O on Bi (2+), the Bi vacancy (2−) and O on Bi (2−) are left out, since each doesn't hold that charge here, and takes electrons from the valence band or from distant atoms. Whether a defect holds a charge was tested only in PBEsol or r²SCAN, so a state that is left out might be held with the Fermi level between r²SCAN's band edge and HSE06's. One of the runs for interstitial O (2−) gave no usable energy, so a cheaper form may have been missed. A hole or an electron in a wide orbital that is made of a band's own states is taken to move with that band's edge from r²SCAN to HSE06. The formation energies above include that change, which is 0.64 eV for Bi on O (3+).", "The remaining notes are on the crystal's structure and ground state.", "In r²SCAN, a gap as narrow as this crystal's is often half the real one, or less."]}, "run_times": {"this_property": ["Our DFT code, r²SCAN single point, 2 runs (10 atoms): 8 s (60 k-points) and 32 s (6×6×6 k-mesh) on 4 vCPUs (Intel Xeon).", "Our DFT code, HSE06 single point with band energies (10 atoms, 105 k-points, bands at 7 k-points): 82 s on 16 vCPUs (AMD EPYC).", "Our DFT code, r²SCAN single point with band energies (10 atoms, 5×5×5 k-mesh, bands at 4 k-points): 23 s on 4 vCPUs (Intel Xeon).", "Our DFT code, r²SCAN DFPT Γ-point phonons, permittivity and Born charges with their ground state (10 atoms, 5×5×5 k-mesh, 7×7×7 k-mesh for the density and further k-points of its own for the field's response): 50 s on 16 vCPUs (AMD EPYC).", "pydefect, finite-size charge corrections, 191 runs: 1 to 3 s each on 4 vCPUs, summing to 6.5 min.", "Its runs, timed or not, include those on the perfect crystal, and any on an element, but not those behind its hull of competing phases."]}}